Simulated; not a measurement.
{"material": "amorphous SiO₂/largely crystalline HfO₂ with an oxide layer of 50% Rb and 50% Ta", "family": "dipole layers between amorphous silica and largely crystalline hafnia", "design": {"dopant": "Rb", "codopant": "Ta", "share": 50}, "added_cations_1e14_per_cm2": {"Rb": 3.63, "Ta": 3.63}, "method": "Learned potentials made this structure. NEP89 quenched the two films, and PET-MAD relaxed them, and then, with every mass set to 25 u, melted the middle of the stack at 5000 K, held it at 3200 K for 4.5 ps, cooled it to 1400 K in 9 ps and then to 100 K, and relaxed it. r²SCAN at 500 eV (PAW, Γ point, dipole correction) then relaxed it for up to 12 steps, towards 0.12 eV/Å. Atoms tagged 0 stayed where the potentials put them, and those tagged 2 moved as one body. The undoped stacks' and crystalline oxides' values were calculated beforehand in the DFT code, with the same PAW files. A threshold shift is the vacuum step of a blank, which is the same stack with a layer of HfO₂, less this stack's.", "check_against_measurements": "This method missed its check: for six elements, differences between mean shifts were 0.32 V off, where 0.25 was allowed and predicting no change gives 0.44. That supports a large change's direction, and not its size. The other quantities are unchecked. No measured shift was compared for Rb.", "limits": "There is no silicon channel, gate metal or fixed charge, and the layer was put at the interface by hand. The potentials have no explicit long-range electrostatics. PET-MAD's energies favour large dipoles more than r²SCAN's do, so it probably exaggerates differences between layers. The slab's free faces can set its gap. The melt's height is fixed by an assumed volume for each oxide, which the added thickness mostly repeats.", "note": "This is one small glass. Its step scatters from glass to glass by 0.6 to 1.2 V, depending on the layer, so only the mean of many is a prediction. A state's shares are as the DFT code divides it among the atoms, and another division would give other shares.", "zero_of_the_shifts": "The blank only adds HfO₂ to HfO₂, which should shift nothing, yet its vacuum step lies 0.26 ± 0.05 V from that of the stack with no layer, for an unknown cause. So the zero of these shifts is unsure by about that much, and those from the blank were mostly more negative than the measured ones.", "threshold_shift_of_all_cells_V": {"mean": -1.18, "standard_error": 0.084, "cells": 128, "mean_from_the_stack_with_no_layer": -0.916}, "r2SCAN": {"vacuum_step_hafnia_less_silica_eV": 0.401, "slab_gap_eV": 3.861, "highest_filled_state_shares": {"O": 0.95, "Si": 0.0, "Hf": 0.05, "Rb": 0.0, "Ta": 0.0}, "lowest_empty_state_shares": {"O": 0.55, "Si": 0.13, "Hf": 0.01, "Rb": 0.02, "Ta": 0.28}, "threshold_shift_V": -2.231, "largest_force_left_eV_per_angstrom": 0.098, "dopants": {"Rb": {"effective_coordination_number": 6.84, "oxygen_bond_angstrom": 2.982, "share_of_its_oxygens_on_Si": 0.48, "share_of_its_oxygens_on_Hf": 0.4}, "Ta": {"effective_coordination_number": 4.65, "oxygen_bond_angstrom": 1.924, "share_of_its_oxygens_on_Si": 0.33, "share_of_its_oxygens_on_Hf": 0.5}}, "Si_O_Si_bridges": 45, "oxygens_on_one_Si": 6, "O_O_bonds": 0}, "structure_from_the_learned_potentials": {"cell_angstrom": [10.5, 10.5, 29.0], "elements": "O O Si O O Si O O O O Si Si O Si O O Si Si Si O Si O O O Si Si O O O O Si Si O O O O Si O O O O O Si O Si Si O Si O O O O Si O O O O O O O O Si O Si Si Si O O Si O O O O O Hf O O O O O O Hf Hf Hf Hf O Hf Hf O O O O O O O Hf O Hf O O O O O O Hf O Hf Hf O O Hf O Hf O O O O O Hf Hf Hf O O Hf O O O Hf O O O Hf Hf O O Hf O O O O Hf Hf O O O O O O O O Rb O O Ta O O Rb O Rb Rb Ta O Ta Ta", "tags": "10011100110111100111001010010100011010000001010000110001011001111111010121122121211112211111222221211221122211222122111111112222111221221211222211111111111111111111", "positions_angstrom": [[7.758, 6.958, 12.613], [4.109, 6.675, 7.136], [1.584, 4.051, 7.659], [8.516, 9.457, 12.289], [6.137, 5.518, 11.162], [1.448, 3.965, 10.829], [2.352, 7.379, 5.383], [8.678, 5.124, 7.276], [2.57, 2.91, 11.376], [8.76, 3.376, 9.355], [1.629, 8.667, 6.103], [6.256, 6.313, 12.58], [6.927, 8.726, 14.454], [2.202, 8.852, 9.175], [6.808, 0.82, 11.827], [1.655, 8.47, 7.729], [7.398, 9.168, 8.192], [3.973, 8.021, 13.584], [8.006, 10.464, 11.128], [3.819, 6.238, 10.313], [3.836, 0.393, 5.961], [2.869, 3.189, 7.191], [2.747, 7.405, 12.657], [0.127, 3.354, 7.495], [2.539, 6.718, 11.209], [7.943, 5.652, 5.912], [7.91, 9.407, 5.092], [9.526, 8.029, 14.247], [6.96, 10.434, 7.272], [3.837, 9.112, 9.234], [5.672, 6.67, 7.556], [6.789, 10.482, 5.651], [5.194, 10.15, 5.411], [1.934, 10.492, 9.377], [3.544, 9.492, 14.096], [5.534, 3.272, 6.317], [8.152, 8.321, 13.438], [0.074, 8.82, 5.615], [6.182, 8.06, 8.251], [6.534, 6.389, 6.224], [7.602, 4.289, 5.04], [2.514, 9.981, 5.709], [3.943, 3.288, 5.962], [4.197, 1.195, 10.161], [9.007, 8.393, 5.818], [6.636, 2.32, 12.492], [3.984, 0.674, 7.566], [2.973, 6.073, 6.13], [8.116, 2.613, 6.943], [3.692, 1.853, 5.207], [0.011, 3.34, 11.288], [1.654, 4.238, 9.271], [9.042, 3.619, 7.79], [3.614, 4.779, 5.307], [7.008, 1.477, 5.007], [1.719, 7.808, 10.302], [8.846, 6.849, 5.265], [1.596, 5.416, 11.547], [7.899, 3.162, 11.805], [8.65, 8.45, 7.416], [5.913, 5.393, 8.524], [3.568, 0.23, 9.053], [9.178, 1.091, 10.806], [9.076, 2.722, 10.784], [4.103, 2.641, 10.863], [5.109, 5.274, 9.956], [5.231, 7.596, 12.586], [4.518, 3.78, 9.816], [7.038, 2.917, 5.777], [7.675, 9.699, 9.721], [1.665, 5.462, 6.881], [5.126, 2.747, 12.076], [0.569, 5.995, 23.987], [6.852, 9.351, 19.937], [2.724, 4.238, 19.866], [8.209, 7.736, 21.978], [5.489, 0.741, 22.173], [1.598, 5.937, 20.068], [8.254, 2.484, 23.933], [4.137, 9.612, 20.289], [0.564, 2.495, 23.992], [5.287, 9.46, 18.586], [2.556, 7.768, 19.863], [0.132, 5.861, 18.593], [5.297, 5.94, 18.638], [0.562, 9.498, 23.993], [6.962, 4.236, 23.56], [8.063, 7.706, 19.817], [6.881, 2.472, 20.049], [1.586, 2.52, 20.261], [3.974, 7.687, 18.452], [1.631, 9.625, 19.998], [8.209, 4.233, 21.975], [8.254, 9.481, 23.939], [5.488, 4.241, 22.17], [1.711, 7.746, 23.564], [0.239, 0.743, 22.176], [2.744, 0.799, 19.807], [2.959, 7.752, 21.977], [9.393, 9.425, 20.104], [5.502, 2.814, 16.445], [8.209, 0.732, 21.98], [5.488, 7.744, 22.172], [9.342, 2.488, 20.413], [5.45, 2.569, 18.518], [0.237, 7.745, 22.177], [4.373, 2.491, 22.459], [6.96, 7.736, 23.563], [4.044, 4.267, 18.351], [6.549, 4.269, 18.413], [1.709, 0.746, 23.567], [8.258, 5.98, 23.933], [9.625, 2.49, 22.462], [4.15, 2.404, 20.183], [5.812, 2.489, 23.987], [3.005, 9.497, 23.938], [8.124, 3.98, 15.833], [8.957, 7.098, 18.102], [7.943, 4.265, 19.885], [0.29, 9.76, 18.347], [0.102, 2.556, 18.85], [1.324, 1.017, 18.279], [6.433, 0.718, 18.338], [7.933, 0.694, 19.818], [2.96, 4.244, 21.974], [3.01, 5.996, 23.928], [3.007, 2.499, 23.936], [9.627, 5.99, 22.461], [2.8, 1.381, 15.329], [6.808, 6.116, 20.028], [4.11, 5.923, 20.348], [9.623, 9.492, 22.465], [6.958, 0.736, 23.564], [1.804, 9.529, 16.645], [5.816, 5.989, 23.984], [4.377, 5.992, 22.456], [9.388, 6.007, 20.345], [0.239, 4.24, 22.176], [1.33, 4.152, 18.272], [0.95, 7.772, 18.542], [1.714, 4.243, 23.562], [4.372, 9.493, 22.463], [5.812, 9.489, 23.991], [2.96, 0.75, 21.981], [4.342, 7.223, 14.94], [9.332, 4.175, 18.456], [6.108, 5.267, 13.793], [6.411, 7.744, 17.877], [5.549, 5.708, 16.462], [6.716, 2.566, 14.048], [9.633, 5.003, 13.689], [0.226, 6.173, 16.399], [9.583, 9.252, 16.76], [9.43, 7.483, 16.193], [3.872, 0.497, 17.988], [7.751, 6.761, 15.73], [7.771, 0.75, 15.888], [5.152, 9.351, 16.414], [2.775, 4.327, 15.886], [1.385, 0.291, 12.902], [5.996, 7.602, 15.927], [9.309, 0.933, 18.357], [3.309, 10.33, 16.045], [6.426, 4.1, 15.433]]}, "structure_after_r2SCAN": {"cell_angstrom": [10.5, 10.5, 29.0], "elements": "O O Si O O Si O O O O Si Si O Si O O Si Si Si O Si O O O Si Si O O O O Si Si O O O O Si O O O O O Si O Si Si O Si O O O O Si O O O O O O O O Si O Si Si Si O O Si O O O O O Hf O O O O O O Hf Hf Hf Hf O Hf Hf O O O O O O O Hf O Hf O O O O O O Hf O Hf Hf O O Hf O Hf O O O O O Hf Hf Hf O O Hf O O O Hf O O O Hf Hf O O Hf O O O O Hf Hf O O O O O O O O Rb O O Ta O O Rb O Rb Rb Ta O Ta Ta", "tags": "10011100110111100111001010010100011010000001010000110001011001111111010121122121211112211111222221211221122211222122111111112222111221221211222211111111111111111111", "positions_angstrom": [[8.174, 6.781, 12.33], [4.109, 6.675, 7.136], [1.584, 4.051, 7.659], [8.892, 9.331, 12.119], [6.383, 5.286, 11.085], [1.607, 3.917, 10.814], [2.352, 7.379, 5.383], [8.678, 5.124, 7.276], [2.736, 2.866, 11.331], [8.802, 3.374, 9.348], [1.629, 8.667, 6.103], [6.682, 6.113, 12.451], [7.443, 8.476, 14.257], [2.267, 8.785, 9.179], [7.032, 0.649, 11.818], [1.655, 8.47, 7.729], [7.398, 9.168, 8.192], [4.468, 7.862, 13.493], [8.236, 10.37, 11.064], [3.992, 6.119, 10.347], [3.836, 0.393, 5.961], [2.869, 3.189, 7.191], [3.114, 7.336, 12.655], [0.127, 3.354, 7.495], [2.745, 6.643, 11.243], [7.943, 5.652, 5.912], [7.91, 9.407, 5.092], [10.029, 7.791, 13.951], [6.96, 10.434, 7.272], [3.898, 9.045, 9.149], [5.672, 6.67, 7.556], [6.789, 10.482, 5.651], [5.194, 10.15, 5.411], [2.003, 10.417, 9.408], [4.19, 9.376, 13.955], [5.534, 3.272, 6.317], [8.627, 8.1, 13.201], [0.074, 8.82, 5.615], [6.182, 8.06, 8.251], [6.534, 6.389, 6.224], [7.602, 4.289, 5.04], [2.514, 9.981, 5.709], [3.943, 3.288, 5.962], [4.32, 1.078, 10.148], [9.007, 8.393, 5.818], [6.83, 2.154, 12.442], [3.984, 0.674, 7.566], [2.973, 6.073, 6.13], [8.116, 2.613, 6.943], [3.692, 1.853, 5.207], [0.158, 3.282, 11.203], [1.735, 4.251, 9.257], [9.042, 3.619, 7.79], [3.614, 4.779, 5.307], [7.008, 1.477, 5.007], [1.889, 7.706, 10.318], [8.846, 6.849, 5.265], [1.791, 5.345, 11.588], [8.065, 3.029, 11.77], [8.65, 8.45, 7.416], [5.913, 5.393, 8.524], [3.618, 0.164, 9.05], [9.333, 1.03, 10.646], [9.224, 2.653, 10.721], [4.261, 2.522, 10.858], [5.247, 5.143, 9.974], [5.64, 7.381, 12.44], [4.688, 3.643, 9.794], [7.038, 2.917, 5.777], [7.761, 9.636, 9.694], [1.665, 5.462, 6.881], [5.31, 2.582, 12.057], [1.323, 5.76, 23.759], [7.579, 9.122, 19.741], [3.43, 4.014, 19.659], [8.963, 7.501, 21.75], [6.243, 0.506, 21.945], [2.309, 5.714, 19.835], [9.008, 2.249, 23.704], [4.856, 9.373, 20.068], [1.318, 2.26, 23.764], [6.02, 9.247, 18.399], [3.287, 7.536, 19.636], [0.863, 5.647, 18.351], [6.013, 5.71, 18.462], [1.316, 9.263, 23.765], [7.715, 4.0, 23.332], [8.792, 7.49, 19.63], [7.626, 2.254, 19.846], [2.3, 2.297, 20.028], [4.703, 7.46, 18.225], [2.348, 9.384, 19.744], [8.963, 3.998, 21.746], [9.008, 9.246, 23.71], [6.242, 4.006, 21.942], [2.465, 7.511, 23.336], [0.993, 0.508, 21.948], [3.45, 0.568, 19.611], [3.713, 7.517, 21.749], [10.129, 9.192, 19.846], [6.104, 2.571, 16.334], [8.963, 0.498, 21.752], [6.242, 7.509, 21.944], [10.084, 2.245, 20.166], [6.167, 2.335, 18.378], [0.991, 7.51, 21.949], [5.127, 2.256, 22.231], [7.714, 7.501, 23.335], [4.773, 4.036, 18.186], [7.281, 4.047, 18.18], [2.463, 0.51, 23.339], [9.012, 5.745, 23.705], [10.378, 2.255, 22.233], [4.869, 2.166, 19.996], [6.566, 2.254, 23.759], [3.759, 9.262, 23.709], [8.721, 3.651, 15.583], [9.672, 6.933, 17.868], [8.686, 4.045, 19.652], [1.02, 9.524, 18.086], [0.831, 2.328, 18.609], [2.049, 0.783, 18.06], [7.174, 0.492, 18.145], [8.686, 0.468, 19.595], [3.714, 4.009, 21.746], [3.764, 5.761, 23.7], [3.761, 2.264, 23.708], [10.38, 5.755, 22.233], [3.465, 1.262, 15.203], [7.547, 5.891, 19.811], [4.82, 5.714, 20.131], [10.376, 9.258, 22.236], [7.712, 0.501, 23.336], [2.538, 9.356, 16.404], [6.57, 5.754, 23.756], [5.131, 5.757, 22.227], [10.13, 5.787, 20.092], [0.992, 4.005, 21.948], [2.052, 3.939, 18.035], [1.708, 7.532, 18.26], [2.468, 4.008, 23.334], [5.126, 9.258, 22.234], [6.565, 9.254, 23.762], [3.714, 0.515, 21.752], [4.862, 7.052, 14.832], [10.054, 3.954, 18.209], [6.653, 5.099, 13.696], [7.12, 7.538, 17.66], [6.142, 5.499, 16.306], [6.98, 2.353, 13.989], [10.053, 4.839, 13.567], [0.848, 5.947, 16.092], [10.376, 9.037, 16.397], [10.046, 7.245, 15.974], [4.612, 0.314, 17.818], [8.349, 6.526, 15.535], [8.364, 0.545, 15.668], [5.849, 9.178, 16.231], [3.451, 4.108, 15.648], [1.435, -0.555, 13.628], [6.584, 7.385, 15.753], [10.033, 0.692, 18.098], [4.036, 10.224, 15.884], [6.999, 3.877, 15.344]]}, "run_times": ["melt and quench of 2 cells with the learned potential PET-MAD, 64 runs (164 atoms): 2,657 to 6,683 s each on 4 vCPUs (AMD EPYC, Intel Xeon).", "r²SCAN relaxation, 128 runs (164 atoms): 102 to 1,099 s each on 16 vCPUs (AMD EPYC, Intel Xeon).", "HSE06 single point, 4 runs (164 atoms): 450 to 1,037 s each on 16 vCPUs (AMD EPYC, Intel Xeon)."]}